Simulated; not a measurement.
{"material": "amorphous Al₂Mg₂O₅ on Si", "family": "amorphous insulators on silicon, germanium and other cubic channels", "design": {"channel": "Si", "host": "Al", "guest": "Mg", "share": 0.5, "nitrogen": 0}, "what": "one periodic stack of amorphous Al₂Mg₂O₅ and Si(001), with two interfaces", "formula": "Al32Mg32O96Si88", "method": "A stack is periodic, with two abrupt interfaces on Si(001), and has no native oxide, interlayer, hydrogen or fixed charge. The insulator has just enough extra anions to take the electrons of the faces' cut bonds. The insulator was melted and quenched between the faces by the learned potential PET-MAD, with every mass set to 25 u, under restraints that keep the channel whole, its back bonds free of anions, the anions apart and the film unpolarised. Then r²SCAN relaxed it for up to about eight steps at one k-point, with the channel's inner planes held, and lined up the two sides by the potentials at their atoms. The insulator's edges are medians over 6 cells of the glass alone, which PET-MAD quenched and r²SCAN relaxed. They are from PBE0 with 1/ε∞ of exact exchange, in one snapshot of PET-MAD's zero-point and 300 K vibrations. The channel's edges are HSE06's at r²SCAN's lattice, with the valence edge raised as spin–orbit coupling raises r²SCAN's. The code is our DFT code, but for the channel's lattice and spin–orbit shift and the glass's ε∞, which are VASP's.", "check_against_measurements": {"summary": "This method failed its check, against internal photoemission from one group on 12 channels and photoemission from seven groups on silicon. Between channels, a change in the insulator's conduction edge over the channel's valence edge was 0.68 eV off (root mean square), where 0.5 was allowed and predicting no change gives 0.70. A change of insulator was 0.69 eV off for electrons, against 0.64, and 0.87 for holes, against 0.92. Without silica, both were about twice as far off as predicting no change. Against internal photoemission, the conduction edges of insulators other than silica lay 0.5 eV too low on silicon, on average, and 0.5 eV too high on germanium. Barriers for holes were 0.7 eV too high on average, and Al₂O₃'s and HfO₂'s on silicon 0.9 to 2.3 eV too high. Nine of the alloy channels weren't compared, SiGe among them. The channel's gap, which the barrier for electrons subtracts, is unchecked, as are the density, the permittivity and the bonds.", "properties": {}}, "caveats": ["The potential feels no long-range field, and it sets where the ions near the interface end up, and so the interface's dipole. Melting eight pairs again in r²SCAN moved their mean barriers by up to 0.7 eV, and the standard errors leave that out.", "A stack has a gap if r²SCAN gives it over 0.3 eV at its one k-point. The others are averaged in, and the mean is unsound if they are the majority.", "By our own rule, a cell is partly crystallised if its cations' strongest Bragg peak is over half a perfect crystal's. Glassy ones have 0.15 to 0.4 of it, and some lie between.", "The hybrid's gaps of these glasses can miss those of real films by about 2 eV either way. Silica's is 9.9 eV against a measured 8.9 (Afanas'ev and Stesmans, 2000)."], "against_photoemission": "This very pair wasn't compared. In the check's Al₂O₃ on Si, the insulator's conduction edge over the channel's valence edge is 1.37 eV below the median of 4 series of measurements (whose values span 0.6 eV), and the barrier for holes is 1.87 eV above the median of 6 series of measurements (whose values span 1.0 eV). In the check's Al₂Hf₂O₇ on Si, the insulator's conduction edge over the channel's valence edge is 0.76 eV below one group's measured value, and the barrier for holes is 1.77 eV above one group's measured value. In the check's AlLaO₃ on Si, the insulator's conduction edge over the channel's valence edge is within 0.1 eV of one group's measured value, and the barrier for holes is 0.36 eV above what follows from that group's gap of the insulator. In the check's MgO on Si, the insulator's conduction edge over the channel's valence edge is 0.80 eV below one group's measured value, and the barrier for holes is 0.31 eV above what follows from that group's gap of the insulator. This design may miss by another amount.", "this_stack": {"electron_barrier_ev": 1.373, "hole_barrier_ev": 4.1, "r2scan_gap_at_one_k_point_ev": 1.282}, "mean_of_all_stacks": {"electron_barrier_ev": 1.534, "hole_barrier_ev": 3.94, "percent_with_a_gap": 100.0}, "partly_crystallised": false, "strongest_bragg_peak_of_the_cations": 0.236, "mean_atom_of_the_channel_faces": {"bonds_to_insulator_anions": 2.0, "bonds_to_insulator_cations": 0.188, "bonds_along_the_face": 0.0, "share_with_under_four_bonds": 0.0}, "largest_force_left_ev_angstrom": 0.078, "quench_ps": 14.1, "structure_from_learned_potential": {"lattice_angstrom": [[10.88, 0.0, 0.0], [0.0, 10.88, 0.0], [0.0, 0.0, 31.923]], "sites_fractional": [["Si", 0.9712, 0.9622, 0.4205], ["Si", 0.2595, 0.2757, 0.4298], ["Si", 0.0197, 0.5118, 0.4263], ["Si", 0.2144, 0.7334, 0.424], ["Si", 0.5333, 0.0108, 0.4276], ["Si", 0.7483, 0.2137, 0.4319], ["Si", 0.4689, 0.4888, 0.4349], ["Si", 0.7548, 0.7633, 0.413], ["Si", 0.1282, 0.3762, 0.3824], ["Si", 0.374, 0.1229, 0.3909], ["Si", 0.1143, 0.8643, 0.3779], ["Si", 0.3706, 0.6245, 0.3866], ["Si", 0.6258, 0.3726, 0.3943], ["Si", 0.8736, 0.1188, 0.3821], ["Si", 0.622, 0.8842, 0.3763], ["Si", 0.8756, 0.6141, 0.382], ["Si", 0.0001, 0.2492, 0.3414], ["Si", 0.2508, 0.0007, 0.3432], ["Si", 0.9925, 0.7404, 0.3376], ["Si", 0.2519, 0.5025, 0.3405], ["Si", 0.4997, 0.2503, 0.3458], ["Si", 0.752, 0.0039, 0.3372], ["Si", 0.494, 0.7471, 0.3411], ["Si", 0.7426, 0.4901, 0.3435], ["Si", 0.125, 0.125, 0.2982], ["Si", 0.375, 0.375, 0.2982], ["Si", 0.125, 0.625, 0.2982], ["Si", 0.375, 0.875, 0.2982], ["Si", 0.625, 0.125, 0.2982], ["Si", 0.875, 0.375, 0.2982], ["Si", 0.625, 0.625, 0.2982], ["Si", 0.875, 0.875, 0.2982], ["Si", 0.0, 0.0, 0.2556], ["Si", 0.25, 0.25, 0.2556], ["Si", 0.0, 0.5, 0.2556], ["Si", 0.25, 0.75, 0.2556], ["Si", 0.5, 0.0, 0.2556], ["Si", 0.75, 0.25, 0.2556], ["Si", 0.5, 0.5, 0.2556], ["Si", 0.75, 0.75, 0.2556], ["Si", 0.125, 0.375, 0.213], ["Si", 0.375, 0.125, 0.213], ["Si", 0.125, 0.875, 0.213], ["Si", 0.375, 0.625, 0.213], ["Si", 0.625, 0.375, 0.213], ["Si", 0.875, 0.125, 0.213], ["Si", 0.625, 0.875, 0.213], ["Si", 0.875, 0.625, 0.213], ["Si", 0.0, 0.25, 0.1704], ["Si", 0.25, 0.0, 0.1704], ["Si", 0.0, 0.75, 0.1704], ["Si", 0.25, 0.5, 0.1704], ["Si", 0.5, 0.25, 0.1704], ["Si", 0.75, 0.0, 0.1704], ["Si", 0.5, 0.75, 0.1704], ["Si", 0.75, 0.5, 0.1704], ["Si", 0.125, 0.125, 0.1278], ["Si", 0.375, 0.375, 0.1278], ["Si", 0.125, 0.625, 0.1278], ["Si", 0.375, 0.875, 0.1278], ["Si", 0.625, 0.125, 0.1278], ["Si", 0.875, 0.375, 0.1278], ["Si", 0.625, 0.625, 0.1278], ["Si", 0.875, 0.875, 0.1278], ["Si", 0.9994, 0.0015, 0.0846], ["Si", 0.25, 0.2539, 0.0835], ["Si", 0.0058, 0.5015, 0.0838], ["Si", 0.2561, 0.7484, 0.0855], ["Si", 0.5041, 0.9971, 0.0849], ["Si", 0.7439, 0.2557, 0.0863], ["Si", 0.5005, 0.5047, 0.0819], ["Si", 0.7494, 0.7536, 0.0819], ["Si", 0.142, 0.3907, 0.0376], ["Si", 0.3846, 0.1291, 0.0444], ["Si", 0.1348, 0.8775, 0.045], ["Si", 0.3878, 0.6442, 0.0374], ["Si", 0.6287, 0.3796, 0.0397], ["Si", 0.8723, 0.1359, 0.0448], ["Si", 0.6279, 0.8841, 0.0362], ["Si", 0.8867, 0.6337, 0.0412], ["Si", 0.9802, 0.2824, 0.006], ["Si", 0.2719, 0.9921, 0.0038], ["Si", 0.0352, 0.7424, 0.9992], ["Si", 0.2525, 0.5486, 0.9908], ["Si", 0.5157, 0.235, 0.998], ["Si", 0.7331, 0.0407, 0.998], ["Si", 0.4826, 0.7947, 0.9872], ["Si", 0.7752, 0.4957, 0.0], ["O", 0.0837, 0.3317, 0.6775], ["Mg", 0.6679, 0.495, 0.9087], ["O", 0.2957, 0.1708, 0.6563], ["O", 0.0243, 0.0786, 0.7236], ["O", 0.6391, 0.1105, 0.4455], ["O", 0.4772, 0.8442, 0.7956], ["Mg", 0.7344, 0.1171, 0.6357], ["O", 0.1891, 0.2696, 0.4747], ["Mg", 0.9861, 0.0845, 0.8471], ["O", 0.4444, 0.8346, 0.5465], ["O", 0.0463, 0.5064, 0.6137], ["Al", 0.1299, 0.1585, 0.9267], ["Al", 0.3794, 0.3273, 0.7464], ["Mg", 0.5152, 0.4435, 0.8224], ["O", 0.0745, 0.4127, 0.8205], ["Al", 0.2679, 0.1538, 0.8388], ["Mg", 0.1297, 0.8738, 0.5909], ["Al", 0.6824, 0.3506, 0.6857], ["Al", 0.7263, 0.6357, 0.8193], ["Al", 0.9331, 0.8648, 0.5429], ["O", 0.7052, 0.6909, 0.7049], ["O", 0.8238, 0.3426, 0.6578], ["Al", 0.3811, 0.9627, 0.772], ["O", 0.8338, 0.5354, 0.7959], ["O", 0.1147, 0.627, 0.4433], ["O", 0.7522, 0.7915, 0.8049], ["O", 0.802, 0.9481, 0.5254], ["Al", 0.0934, 0.3371, 0.7726], ["O", 0.123, 0.161, 0.81], ["Al", 0.1773, 0.3902, 0.8607], ["Al", 0.6308, 0.8982, 0.8105], ["O", 0.3848, 0.4641, 0.7743], ["Mg", 0.4449, 0.8208, 0.8821], ["Mg", 0.9363, 0.3402, 0.9237], ["O", 0.797, 0.1915, 0.5785], ["O", 0.0114, 0.213, 0.962], ["O", 0.4983, 0.2292, 0.7572], ["Al", 0.8961, 0.4775, 0.6328], ["O", 0.2395, 0.6187, 0.6928], ["O", 0.7152, 0.5646, 0.961], ["O", 0.6722, 0.7142, 0.4518], ["O", 0.467, 0.551, 0.4809], ["O", 0.4193, 0.6574, 0.854], ["O", 0.9192, 0.102, 0.6499], ["O", 0.681, 0.3284, 0.8147], ["O", 0.037, 0.0279, 0.9044], ["Mg", 0.2133, 0.7726, 0.6652], ["O", 0.8405, 0.8704, 0.8877], ["Mg", 0.7801, 0.6298, 0.5633], ["O", 0.3681, 0.3755, 0.4454], ["O", 0.2676, 0.6847, 0.7912], ["Al", 0.2795, 0.5769, 0.7469], ["O", 0.0879, 0.883, 0.5313], ["O", 0.5838, 0.5954, 0.7961], ["O", 0.696, 0.4108, 0.7356], ["O", 0.709, 0.628, 0.8723], ["Al", 0.0984, 0.0443, 0.7708], ["O", 0.5645, 0.2705, 0.6047], ["O", 0.4693, 0.9837, 0.7244], ["O", 0.2837, 0.0368, 0.5078], ["O", 0.9882, 0.7136, 0.7466], ["O", 0.9107, 0.7075, 0.5254], ["O", 0.7631, 0.6939, 0.6208], ["Mg", 0.0519, 0.5977, 0.5074], ["O", 0.3521, 0.2552, 0.5502], ["O", 0.3642, 0.8913, 0.9788], ["O", 0.13, 0.9339, 0.6576], ["Al", 0.7288, 0.262, 0.8629], ["O", 0.6005, 0.9042, 0.8659], ["Mg", 0.3013, 0.4066, 0.5101], ["Al", 0.4294, 0.9666, 0.5162], ["O", 0.2231, 0.94, 0.7607], ["Mg", 0.6946, 0.771, 0.9055], ["Al", 0.5774, 0.1051, 0.7328], ["O", 0.1904, 0.5262, 0.5372], ["O", 0.7891, 0.0022, 0.9514], ["O", 0.0525, 0.0135, 0.4594], ["O", 0.1326, 0.6381, 0.9812], ["O", 0.4384, 0.6661, 0.7345], ["O", 0.7833, 0.3666, 0.898], ["Al", 0.9905, 0.9858, 0.6799], ["Mg", 0.9139, 0.8221, 0.8341], ["O", 0.1987, 0.0523, 0.9646], ["O", 0.4951, 0.9254, 0.4676], ["O", 0.3585, 0.8872, 0.651], ["Mg", 0.1111, 0.8027, 0.7795], ["Al", 0.2684, 0.019, 0.6427], ["O", 0.2309, 0.0322, 0.5893], ["Mg", 0.0853, 0.5132, 0.6884], ["Al", 0.2267, 0.1428, 0.5479], ["O", 0.885, 0.3912, 0.9841], ["Mg", 0.6027, 0.5675, 0.7356], ["Mg", 0.2037, 0.9407, 0.9138], ["Al", 0.7069, 0.3275, 0.5774], ["O", 0.9328, 0.3127, 0.7574], ["O", 0.1002, 0.3012, 0.8981], ["O", 0.5306, 0.7716, 0.9387], ["Al", 0.9238, 0.9337, 0.9288], ["O", 0.5956, 0.4831, 0.6667], ["Al", 0.8186, 0.8457, 0.63], ["Mg", 0.5466, 0.1631, 0.8139], ["Mg", 0.397, 0.7739, 0.6018], ["O", 0.229, 0.5387, 0.873], ["O", 0.8361, 0.2206, 0.4737], ["O", 0.6613, 0.7349, 0.5375], ["O", 0.0601, 0.7071, 0.8311], ["Al", 0.1916, 0.5496, 0.5925], ["O", 0.7911, 0.4638, 0.5868], ["O", 0.2569, 0.1062, 0.8907], ["O", 0.3825, 0.0759, 0.8114], ["Mg", 0.9412, 0.239, 0.6972], ["Mg", 0.7049, 0.0329, 0.8916], ["Al", 0.2245, 0.2755, 0.6899], ["Mg", 0.3979, 0.5465, 0.6652], ["Mg", 0.6344, 0.9003, 0.5633], ["Mg", 0.5272, 0.713, 0.498], ["O", 0.6402, 0.0388, 0.7814], ["Al", 0.6499, 0.6364, 0.6551], ["O", 0.6321, 0.2957, 0.5286], ["O", 0.8905, 0.8537, 0.6805], ["O", 0.2624, 0.8164, 0.8785], ["O", 0.9457, 0.873, 0.597], ["O", 0.6548, 0.1824, 0.6903], ["O", 0.3317, 0.5353, 0.948], ["O", 0.6971, 0.9456, 0.6193], ["Mg", 0.0114, 0.2725, 0.4917], ["O", 0.0736, 0.1957, 0.5464], ["O", 0.5011, 0.4426, 0.8853], ["Mg", 0.9674, 0.1672, 0.5945], ["O", 0.2184, 0.7157, 0.6048], ["Mg", 0.4448, 0.2683, 0.8995], ["O", 0.8616, 0.86, 0.4368], ["Mg", 0.0106, 0.5712, 0.7914], ["Mg", 0.3979, 0.3148, 0.628], ["O", 0.248, 0.8176, 0.4642], ["O", 0.9959, 0.8247, 0.959], ["Mg", 0.4763, 0.82, 0.694], ["Al", 0.441, 0.6848, 0.7954], ["O", 0.2272, 0.2574, 0.7459], ["Al", 0.8737, 0.7054, 0.7083], ["O", 0.3181, 0.3068, 0.8481], ["O", 0.6241, 0.1357, 0.983], ["O", 0.0082, 0.9498, 0.8041], ["O", 0.5022, 0.6965, 0.6457], ["Mg", 0.7422, 0.1291, 0.5194], ["Al", 0.7955, 0.3868, 0.7775], ["Al", 0.1668, 0.9373, 0.4883], ["O", 0.5877, 0.1809, 0.8742], ["O", 0.9153, 0.5738, 0.6782], ["O", 0.1347, 0.488, 0.7489], ["O", 0.3212, 0.4739, 0.6145], ["Al", 0.2162, 0.6874, 0.8486], ["O", 0.3626, 0.3729, 0.6921], ["O", 0.9859, 0.4545, 0.472], ["Mg", 0.7726, 0.7913, 0.4936], ["Al", 0.3802, 0.547, 0.8958], ["Al", 0.5113, 0.2181, 0.5535], ["O", 0.8253, 0.1359, 0.8606], ["O", 0.4404, 0.2774, 0.9582], ["O", 0.5426, 0.0626, 0.5407]]}, "structure_after_r2scan": {"lattice_angstrom": [[10.88, 0.0, 0.0], [0.0, 10.88, 0.0], [0.0, 0.0, 31.923]], "sites_fractional": [["Si", 0.9687, 0.96, 0.4214], ["Si", 0.2572, 0.2724, 0.4302], ["Si", 0.0177, 0.5069, 0.4264], ["Si", 0.211, 0.7286, 0.4253], ["Si", 0.5305, 0.0056, 0.4289], ["Si", 0.743, 0.2089, 0.4331], ["Si", 0.4653, 0.4831, 0.4357], ["Si", 0.7545, 0.762, 0.4133], ["Si", 0.1277, 0.3736, 0.3824], ["Si", 0.3726, 0.1193, 0.3919], ["Si", 0.1134, 0.8622, 0.3792], ["Si", 0.3687, 0.6212, 0.3877], ["Si", 0.6231, 0.3694, 0.3956], ["Si", 0.8714, 0.1174, 0.3833], ["Si", 0.6209, 0.8824, 0.3768], ["Si", 0.8743, 0.6118, 0.3825], ["Si", 0.9982, 0.2471, 0.3415], ["Si", 0.2493, 0.9986, 0.3434], ["Si", 0.9918, 0.7393, 0.3381], ["Si", 0.2505, 0.5016, 0.3404], ["Si", 0.4987, 0.2481, 0.3461], ["Si", 0.7509, 0.0027, 0.3374], ["Si", 0.4924, 0.7452, 0.3413], ["Si", 0.741, 0.4884, 0.3436], ["Si", 0.125, 0.125, 0.2982], ["Si", 0.375, 0.375, 0.2982], ["Si", 0.125, 0.625, 0.2982], ["Si", 0.375, 0.875, 0.2982], ["Si", 0.625, 0.125, 0.2982], ["Si", 0.875, 0.375, 0.2982], ["Si", 0.625, 0.625, 0.2982], ["Si", 0.875, 0.875, 0.2982], ["Si", 0.0, 0.0, 0.2556], ["Si", 0.25, 0.25, 0.2556], ["Si", 0.0, 0.5, 0.2556], ["Si", 0.25, 0.75, 0.2556], ["Si", 0.5, 0.0, 0.2556], ["Si", 0.75, 0.25, 0.2556], ["Si", 0.5, 0.5, 0.2556], ["Si", 0.75, 0.75, 0.2556], ["Si", 0.125, 0.375, 0.213], ["Si", 0.375, 0.125, 0.213], ["Si", 0.125, 0.875, 0.213], ["Si", 0.375, 0.625, 0.213], ["Si", 0.625, 0.375, 0.213], ["Si", 0.875, 0.125, 0.213], ["Si", 0.625, 0.875, 0.213], ["Si", 0.875, 0.625, 0.213], ["Si", 0.0, 0.25, 0.1704], ["Si", 0.25, 0.0, 0.1704], ["Si", 0.0, 0.75, 0.1704], ["Si", 0.25, 0.5, 0.1704], ["Si", 0.5, 0.25, 0.1704], ["Si", 0.75, 0.0, 0.1704], ["Si", 0.5, 0.75, 0.1704], ["Si", 0.75, 0.5, 0.1704], ["Si", 0.125, 0.125, 0.1278], ["Si", 0.375, 0.375, 0.1278], ["Si", 0.125, 0.625, 0.1278], ["Si", 0.375, 0.875, 0.1278], ["Si", 0.625, 0.125, 0.1278], ["Si", 0.875, 0.375, 0.1278], ["Si", 0.625, 0.625, 0.1278], ["Si", 0.875, 0.875, 0.1278], ["Si", 0.9995, 0.0008, 0.0853], ["Si", 0.2494, 0.2529, 0.0839], ["Si", 0.0067, 0.4997, 0.0839], ["Si", 0.2565, 0.7469, 0.0861], ["Si", 0.5029, 0.997, 0.0854], ["Si", 0.7438, 0.2552, 0.0861], ["Si", 0.5017, 0.5029, 0.0824], ["Si", 0.7501, 0.7517, 0.0828], ["Si", 0.141, 0.3868, 0.0372], ["Si", 0.3809, 0.1267, 0.0448], ["Si", 0.133, 0.875, 0.0464], ["Si", 0.3869, 0.639, 0.0385], ["Si", 0.6276, 0.3787, 0.039], ["Si", 0.8716, 0.1321, 0.0454], ["Si", 0.6277, 0.881, 0.0382], ["Si", 0.8848, 0.6302, 0.0417], ["Si", 0.9792, 0.2769, 0.0064], ["Si", 0.2704, 0.9857, 0.0049], ["Si", 0.035, 0.7381, 0.0015], ["Si", 0.2512, 0.5433, 0.9925], ["Si", 0.5134, 0.2307, 0.9993], ["Si", 0.7308, 0.0364, 0.9998], ["Si", 0.4824, 0.7887, 0.9909], ["Si", 0.7772, 0.4922, 0.9994], ["O", 0.0707, 0.3118, 0.6796], ["Mg", 0.655, 0.4658, 0.9092], ["O", 0.286, 0.154, 0.6583], ["O", 0.0081, 0.057, 0.7258], ["O", 0.6357, 0.1045, 0.4479], ["O", 0.4656, 0.8183, 0.7924], ["Mg", 0.7232, 0.1017, 0.6364], ["O", 0.1825, 0.2604, 0.4746], ["Mg", 0.9738, 0.064, 0.8478], ["O", 0.4359, 0.8245, 0.5478], ["O", 0.0358, 0.4897, 0.6172], ["Al", 0.122, 0.1412, 0.927], ["Al", 0.3651, 0.309, 0.749], ["Mg", 0.5051, 0.4157, 0.8225], ["O", 0.0635, 0.3915, 0.82], ["Al", 0.2575, 0.1287, 0.8396], ["Mg", 0.1184, 0.8591, 0.5927], ["Al", 0.6699, 0.3329, 0.687], ["Al", 0.7108, 0.6138, 0.8212], ["Al", 0.9245, 0.8542, 0.5444], ["O", 0.6906, 0.6748, 0.7064], ["O", 0.8109, 0.3264, 0.6589], ["Al", 0.3665, 0.9388, 0.7721], ["O", 0.8202, 0.513, 0.799], ["O", 0.1111, 0.622, 0.4445], ["O", 0.7381, 0.769, 0.8071], ["O", 0.795, 0.9395, 0.5271], ["Al", 0.079, 0.3239, 0.7708], ["O", 0.113, 0.1316, 0.8127], ["Al", 0.1682, 0.3682, 0.8594], ["Al", 0.6157, 0.876, 0.8091], ["O", 0.3674, 0.4453, 0.7772], ["Mg", 0.4421, 0.7978, 0.8844], ["Mg", 0.9287, 0.3215, 0.9235], ["O", 0.7868, 0.1795, 0.5799], ["O", 0.0091, 0.2023, 0.9634], ["O", 0.4837, 0.2102, 0.7603], ["Al", 0.8827, 0.4621, 0.6342], ["O", 0.2243, 0.6034, 0.6936], ["O", 0.7228, 0.5592, 0.958], ["O", 0.67, 0.713, 0.4515], ["O", 0.4715, 0.5502, 0.4804], ["O", 0.4082, 0.6375, 0.8551], ["O", 0.9079, 0.0856, 0.6511], ["O", 0.6722, 0.3048, 0.8169], ["O", 0.0268, 0.0112, 0.9055], ["Mg", 0.201, 0.756, 0.6659], ["O", 0.8257, 0.8412, 0.8932], ["Mg", 0.7693, 0.6178, 0.5634], ["O", 0.3627, 0.3722, 0.4484], ["O", 0.2547, 0.6641, 0.7927], ["Al", 0.2654, 0.5581, 0.7473], ["O", 0.0786, 0.8764, 0.5331], ["O", 0.5707, 0.571, 0.7971], ["O", 0.6828, 0.3902, 0.7375], ["O", 0.6941, 0.6033, 0.8742], ["Al", 0.0834, 0.0201, 0.7725], ["O", 0.554, 0.2583, 0.6064], ["O", 0.4526, 0.9673, 0.7248], ["O", 0.2754, 0.0275, 0.5103], ["O", 0.9693, 0.6937, 0.7496], ["O", 0.9037, 0.6973, 0.526], ["O", 0.7489, 0.6778, 0.6218], ["Mg", 0.0445, 0.5881, 0.5081], ["O", 0.3407, 0.2411, 0.5538], ["O", 0.3663, 0.886, 0.9816], ["O", 0.1178, 0.9176, 0.6593], ["Al", 0.7162, 0.2335, 0.8648], ["O", 0.5784, 0.8945, 0.8625], ["Mg", 0.2807, 0.385, 0.5126], ["Al", 0.4205, 0.9564, 0.5176], ["O", 0.2079, 0.9161, 0.7617], ["Mg", 0.7066, 0.7165, 0.9195], ["Al", 0.5618, 0.0881, 0.7337], ["O", 0.1759, 0.5088, 0.5392], ["O", 0.7847, 0.9927, 0.9539], ["O", 0.0463, 0.0097, 0.4616], ["O", 0.1328, 0.6351, 0.9834], ["O", 0.4241, 0.6394, 0.7344], ["O", 0.7703, 0.3367, 0.9009], ["Al", 0.9772, 0.9681, 0.6812], ["Mg", 0.8984, 0.7994, 0.837], ["O", 0.1917, 0.0385, 0.9659], ["O", 0.49, 0.9197, 0.469], ["O", 0.3461, 0.869, 0.6522], ["Mg", 0.0954, 0.7805, 0.7813], ["Al", 0.2573, 0.002, 0.645], ["O", 0.2198, 0.0168, 0.5918], ["Mg", 0.0725, 0.4957, 0.6875], ["Al", 0.2166, 0.1277, 0.5512], ["O", 0.8851, 0.3863, 0.9842], ["Mg", 0.5906, 0.5466, 0.736], ["Mg", 0.193, 0.9213, 0.9152], ["Al", 0.6963, 0.3149, 0.5786], ["O", 0.9192, 0.2939, 0.7581], ["O", 0.0907, 0.2813, 0.8974], ["O", 0.5342, 0.76, 0.9433], ["Al", 0.9131, 0.9195, 0.9303], ["O", 0.5838, 0.4671, 0.669], ["Al", 0.8063, 0.8284, 0.6311], ["Mg", 0.5336, 0.1319, 0.816], ["Mg", 0.3853, 0.7581, 0.6022], ["O", 0.2184, 0.5158, 0.874], ["O", 0.829, 0.2145, 0.4755], ["O", 0.655, 0.7276, 0.5376], ["O", 0.0485, 0.6859, 0.8339], ["Al", 0.1791, 0.5335, 0.5944], ["O", 0.7808, 0.451, 0.5879], ["O", 0.2501, 0.0867, 0.8925], ["O", 0.3698, 0.048, 0.8125], ["Mg", 0.927, 0.2197, 0.6983], ["Mg", 0.6914, 0.9991, 0.8924], ["Al", 0.2127, 0.2579, 0.6915], ["Mg", 0.3857, 0.5307, 0.6675], ["Mg", 0.6254, 0.8895, 0.5644], ["Mg", 0.524, 0.7117, 0.4965], ["O", 0.6283, 0.0167, 0.7803], ["Al", 0.6367, 0.6201, 0.6562], ["O", 0.6208, 0.2837, 0.5301], ["O", 0.8774, 0.8359, 0.6817], ["O", 0.2545, 0.7935, 0.8818], ["O", 0.9344, 0.8536, 0.5985], ["O", 0.6414, 0.1656, 0.6916], ["O", 0.3276, 0.5282, 0.9491], ["O", 0.6865, 0.9304, 0.6208], ["Mg", 0.0052, 0.2608, 0.4918], ["O", 0.0662, 0.1872, 0.5485], ["O", 0.4883, 0.4198, 0.8858], ["Mg", 0.9569, 0.159, 0.5963], ["O", 0.2058, 0.6995, 0.6056], ["Mg", 0.431, 0.2441, 0.9003], ["O", 0.8597, 0.8576, 0.4379], ["Mg", 0.9958, 0.5522, 0.7928], ["Mg", 0.3846, 0.2997, 0.6288], ["O", 0.2418, 0.8104, 0.4666], ["O", 0.9924, 0.8161, 0.9608], ["Mg", 0.4644, 0.8015, 0.695], ["Al", 0.4278, 0.6596, 0.7961], ["O", 0.2123, 0.2405, 0.7477], ["Al", 0.8591, 0.6882, 0.7099], ["O", 0.3078, 0.2826, 0.8482], ["O", 0.6231, 0.1323, 0.9855], ["O", 0.9933, 0.9258, 0.8065], ["O", 0.4893, 0.6793, 0.6465], ["Mg", 0.7317, 0.1193, 0.5201], ["Al", 0.7824, 0.3657, 0.7792], ["Al", 0.1585, 0.9297, 0.49], ["O", 0.5739, 0.1579, 0.8759], ["O", 0.9002, 0.5568, 0.6798], ["O", 0.1194, 0.4731, 0.7488], ["O", 0.3083, 0.4588, 0.6167], ["Al", 0.2061, 0.6672, 0.8503], ["O", 0.3487, 0.3573, 0.6949], ["O", 0.9816, 0.4466, 0.4717], ["Mg", 0.7678, 0.785, 0.4942], ["Al", 0.3695, 0.5261, 0.8959], ["Al", 0.501, 0.2063, 0.5552], ["O", 0.8108, 0.1058, 0.8623], ["O", 0.4378, 0.2692, 0.959], ["O", 0.5333, 0.0515, 0.5425]]}, "definitions": "The barrier for holes is the channel's valence edge less the insulator's, and that for electrons is the insulator's conduction edge less the channel's. By our own rule, the glass's valence edge passes over one filled level for every 20 anions, which in oxides usually puts it 0.2 to 0.7 eV under the highest, and with nitrogen can put it further. Its conduction edge passes over up to as many empty levels that are spread over fewer than ten atoms.", "run_times": ["r²SCAN and HSE06 on the channel's crystal in our DFT code (8 atoms): 26 s on 16 vCPUs (Intel Xeon).", "melt, quench and vibrations of the glass with PET-MAD, 6 runs (126 atoms): 1,269 to 2,663 s each on 4 vCPUs (AMD EPYC, Intel Xeon).", "r²SCAN relaxation of the glass in our DFT code, 6 runs (126 atoms): 90 to 244 s each on 16 vCPUs (AMD EPYC, Intel Xeon).", "levels of the glass in our DFT code, once with HSE06 and twice with dielectric-dependent PBE0, 6 runs (126 atoms): 185 to 324 s each on 16 vCPUs (AMD EPYC).", "melt and quench of the insulator on the channel with PET-MAD, 10 runs (248 atoms): 1,133 to 1,748 s each on 16 vCPUs (AMD EPYC).", "r²SCAN relaxation of the stack in our DFT code, 10 runs (248 atoms): 90 to 216 s each on 16 vCPUs (AMD EPYC, Intel Xeon)."]}